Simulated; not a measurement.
{"material": "amorphous SiO₂/largely crystalline HfO₂ with an oxide layer of 75% Mo and 25% Ta", "family": "dipole layers between amorphous silica and largely crystalline hafnia", "design": {"dopant": "Ta", "codopant": "Mo", "share": 75}, "added_cations_1e14_per_cm2": {"Mo": 5.44, "Ta": 1.81}, "method": "Learned potentials made this structure. NEP89 quenched the two films, and PET-MAD relaxed them, and then, with every mass set to 25 u, melted the middle of the stack at 5000 K, held it at 3200 K for 4.5 ps, cooled it to 1400 K in 9 ps and then to 100 K, and relaxed it. r²SCAN at 500 eV (PAW, Γ point, dipole correction) then relaxed it for up to 12 steps, towards 0.12 eV/Å. Atoms tagged 0 stayed where the potentials put them, and those tagged 2 moved as one body. The undoped stacks' and crystalline oxides' values were calculated beforehand in the DFT code, with the same PAW files. A threshold shift is the vacuum step of a blank, which is the same stack with a layer of HfO₂, less this stack's.", "check_against_measurements": "This method missed its check: for six elements, differences between mean shifts were 0.32 V off, where 0.25 was allowed and predicting no change gives 0.44. That supports a large change's direction, and not its size. The other quantities are unchecked. No measured shift was compared for Mo.", "limits": "There is no silicon channel, gate metal or fixed charge, and the layer was put at the interface by hand. The potentials have no explicit long-range electrostatics. PET-MAD's energies favour large dipoles more than r²SCAN's do, so it probably exaggerates differences between layers. The slab's free faces can set its gap. The melt's height is fixed by an assumed volume for each oxide, which the added thickness mostly repeats.", "note": "This is one small glass. Its step scatters from glass to glass by 0.6 to 1.2 V, depending on the layer, so only the mean of many is a prediction. A state's shares are as the DFT code divides it among the atoms, and another division would give other shares.", "zero_of_the_shifts": "The blank only adds HfO₂ to HfO₂, which should shift nothing, yet its vacuum step lies 0.26 ± 0.05 V from that of the stack with no layer, for an unknown cause. So the zero of these shifts is unsure by about that much, and those from the blank were mostly more negative than the measured ones.", "threshold_shift_of_all_cells_V": {"mean": -0.42, "standard_error": 0.08, "cells": 127, "mean_from_the_stack_with_no_layer": -0.156}, "r2SCAN": {"vacuum_step_hafnia_less_silica_eV": -1.166, "slab_gap_eV": 2.34, "highest_filled_state_shares": {"O": 0.95, "Si": 0.0, "Hf": 0.05, "Mo": 0.0, "Ta": 0.0}, "lowest_empty_state_shares": {"O": 0.4, "Si": 0.01, "Hf": 0.03, "Mo": 0.57, "Ta": 0.0}, "threshold_shift_V": -0.354, "largest_force_left_eV_per_angstrom": 0.085, "dopants": {"Mo": {"effective_coordination_number": 3.88, "oxygen_bond_angstrom": 1.776, "share_of_its_oxygens_on_Si": 0.17, "share_of_its_oxygens_on_Hf": 0.38}, "Ta": {"effective_coordination_number": 5.27, "oxygen_bond_angstrom": 1.937, "share_of_its_oxygens_on_Si": 0.45, "share_of_its_oxygens_on_Hf": 0.27}}, "Si_O_Si_bridges": 43, "oxygens_on_one_Si": 10, "O_O_bonds": 0}, "structure_from_the_learned_potentials": {"cell_angstrom": [10.5, 10.5, 31.0], "elements": "O Si O Si O O O Si O O Si Si O O Si Si O Si O Si O O O O O O Si O O Si Si O Si O O O O O O O O O Si O Si Si Si Si O O O O O O O O Si Si O O O O Si Si O O Si O O O O Si O O Hf O Hf O O O O O O O Hf Hf O Hf O O O O O O O O O O O Hf O Hf O O O Hf Hf O Hf O Hf O O O O Hf O O O O O Hf Hf Hf O Hf O Hf O O O O O Hf Hf O Hf Hf Hf O Hf O Hf O O Mo O O O O O Ta O O Mo O O O O O O Mo O Mo O O O Mo O O Mo O Ta O O", "tags": "1001101011100111000101100011100111001000000110010111100010001011001111101211211111111112221221112222222121112221222121212221111122212112222111221111111111111111111111111111111", "positions_angstrom": [[5.717, 3.661, 14.881], [8.084, 5.656, 6.807], [2.458, 1.23, 8.004], [1.18, 2.066, 11.098], [3.799, 5.804, 10.017], [4.621, 7.228, 5.712], [2.19, 2.928, 10.13], [8.967, 0.831, 7.392], [4.222, 6.521, 12.292], [5.751, 7.624, 10.399], [4.657, 3.008, 13.842], [7.81, 8.662, 7.009], [7.625, 8.585, 8.642], [8.509, 7.269, 10.724], [2.939, 6.12, 11.377], [6.427, 8.971, 9.709], [8.011, 5.58, 8.436], [2.859, 3.557, 5.974], [8.404, 7.239, 6.48], [7.59, 7.362, 13.89], [5.014, 1.647, 7.45], [8.45, 8.481, 13.089], [10.107, 2.424, 10.935], [6.356, 9.006, 6.377], [0.539, 3.223, 8.172], [4.599, 8.04, 8.176], [6.219, 3.377, 11.14], [9.137, 4.802, 10.627], [6.672, 6.604, 12.831], [5.016, 5.669, 6.126], [3.93, 6.607, 8.602], [7.217, 9.581, 10.992], [1.237, 7.401, 9.413], [2.085, 4.984, 12.14], [9.648, 1.973, 6.443], [4.716, 5.544, 7.704], [1.29, 0.576, 10.556], [10.43, 6.488, 9.16], [6.643, 5.344, 6.042], [5.637, 10.237, 8.966], [2.336, 6.854, 8.36], [2.965, 3.714, 7.586], [6.07, 1.26, 8.597], [10.027, 3.973, 12.969], [5.695, 6.427, 11.546], [10.417, 3.417, 6.653], [4.815, 8.59, 6.646], [8.51, 8.721, 11.482], [9.85, 0.458, 8.686], [9.775, 9.606, 11.083], [7.674, 3.043, 11.812], [1.628, 2.271, 12.626], [1.841, 7.223, 10.928], [3.967, 4.629, 5.38], [7.546, 1.38, 7.95], [0.984, 8.976, 9.252], [6.665, 3.106, 16.067], [3.644, 0.997, 6.862], [3.87, 9.921, 6.431], [9.304, 4.615, 6.423], [5.071, 3.168, 12.283], [1.226, 3.705, 5.671], [8.962, 6.074, 9.698], [9.203, 3.571, 11.633], [8.76, 9.914, 6.604], [3.258, 1.998, 5.615], [0.155, 10.19, 9.86], [3.519, 10.238, 11.854], [5.986, 2.362, 9.856], [8.675, 6.242, 14.479], [3.275, 1.161, 16.814], [2.073, 2.758, 8.538], [3.673, 9.956, 18.607], [3.284, 9.026, 23.799], [5.003, 1.142, 18.474], [8.583, 7.743, 21.886], [1.532, 7.912, 24.084], [1.587, 7.376, 22.054], [8.026, 10.452, 20.459], [4.871, 9.356, 16.296], [8.015, 8.192, 17.802], [8.395, 2.369, 21.901], [3.355, 5.124, 20.005], [9.637, 1.594, 17.28], [3.13, 1.334, 21.423], [3.334, 6.487, 21.545], [10.056, 9.923, 18.904], [10.283, 10.499, 25.187], [8.531, 4.096, 25.613], [5.03, 4.096, 25.62], [3.076, 7.639, 19.75], [8.534, 1.291, 25.562], [1.534, 9.35, 25.611], [4.716, 7.892, 21.836], [3.217, 3.633, 14.213], [8.744, 5.034, 21.851], [10.282, 9.026, 23.798], [8.531, 9.348, 25.613], [5.032, 6.539, 25.563], [3.284, 5.246, 25.189], [10.279, 1.249, 23.602], [3.284, 10.496, 25.19], [1.529, 6.54, 25.556], [6.176, 9.909, 18.433], [1.528, 1.292, 25.559], [1.514, 9.16, 19.381], [10.291, 6.473, 21.49], [0.129, 7.893, 20.051], [6.782, 10.497, 25.189], [3.285, 3.776, 23.798], [8.53, 2.661, 24.087], [9.113, 3.433, 19.362], [6.778, 3.777, 23.8], [3.284, 1.25, 23.607], [5.033, 9.347, 25.616], [10.245, 3.279, 21.376], [6.777, 6.5, 23.607], [5.048, 0.073, 20.866], [6.78, 9.028, 23.797], [1.665, 2.605, 22.019], [10.282, 6.499, 23.603], [8.531, 7.912, 24.087], [6.781, 5.245, 25.191], [9.2, 1.184, 19.236], [0.746, 4.894, 20.88], [8.657, 8.53, 19.79], [5.03, 2.502, 21.927], [4.954, 8.747, 19.904], [1.535, 4.098, 25.613], [3.283, 6.5, 23.605], [5.036, 1.29, 25.565], [9.968, 0.464, 14.653], [8.534, 6.538, 25.557], [5.031, 3.845, 20.229], [7.11, 6.148, 21.45], [10.283, 3.774, 23.798], [5.032, 7.909, 24.088], [1.534, 2.661, 24.086], [10.283, 5.246, 25.186], [6.728, 4.908, 19.721], [6.742, 1.216, 21.467], [1.004, 5.58, 14.726], [5.031, 2.659, 24.09], [6.781, 1.251, 23.605], [6.715, 7.814, 20.197], [6.813, 9.023, 16.771], [6.153, 5.0, 10.866], [7.646, 10.338, 16.163], [7.984, 2.546, 15.203], [5.443, 9.17, 13.413], [5.938, 1.965, 16.931], [1.425, 3.929, 13.581], [4.651, 1.374, 14.054], [10.418, 7.878, 15.931], [3.165, 9.952, 16.563], [6.9, 7.863, 15.278], [4.656, 4.498, 18.048], [1.726, 9.182, 17.283], [2.794, 9.735, 14.733], [8.794, 6.357, 19.633], [2.137, 10.256, 20.857], [4.117, 10.214, 13.423], [9.66, 5.421, 17.148], [3.782, 6.023, 18.314], [6.4, 2.17, 19.672], [5.02, 7.322, 18.124], [3.715, 2.243, 19.673], [10.114, 6.268, 15.613], [7.273, 4.246, 17.063], [0.531, 2.972, 15.201], [9.668, 1.864, 15.526], [0.181, 1.698, 20.235], [8.302, 4.859, 18.571], [5.202, 5.271, 21.69], [2.508, 6.19, 17.204]]}, "structure_after_r2SCAN": {"cell_angstrom": [10.5, 10.5, 31.0], "elements": "O Si O Si O O O Si O O Si Si O O Si Si O Si O Si O O O O O O Si O O Si Si O Si O O O O O O O O O Si O Si Si Si Si O O O O O O O O Si Si O O O O Si Si O O Si O O O O Si O O Hf O Hf O O O O O O O Hf Hf O Hf O O O O O O O O O O O Hf O Hf O O O Hf Hf O Hf O Hf O O O O Hf O O O O O Hf Hf Hf O Hf O Hf O O O O O Hf Hf O Hf Hf Hf O Hf O Hf O O Mo O O O O O Ta O O Mo O O O O O O Mo O Mo O O O Mo O O Mo O Ta O O", "tags": "1001101011100111000101100011100111001000000110010111100010001011001111101211211111111112221221112222222121112221222121212221111122212112222111221111111111111111111111111111111", "positions_angstrom": [[5.894, 3.666, 14.856], [8.084, 5.656, 6.807], [2.458, 1.23, 8.004], [1.233, 2.037, 11.091], [3.818, 5.794, 10.005], [4.621, 7.228, 5.712], [2.218, 2.916, 10.123], [8.967, 0.831, 7.392], [4.258, 6.521, 12.268], [5.765, 7.628, 10.394], [4.811, 3.008, 13.842], [7.81, 8.662, 7.009], [7.625, 8.585, 8.642], [8.506, 7.266, 10.711], [2.971, 6.109, 11.366], [6.432, 8.979, 9.707], [8.011, 5.58, 8.436], [2.859, 3.557, 5.974], [8.404, 7.239, 6.48], [7.683, 7.253, 13.832], [5.014, 1.647, 7.45], [8.463, 8.451, 13.071], [10.166, 2.415, 10.936], [6.356, 9.006, 6.377], [0.539, 3.223, 8.172], [4.599, 8.04, 8.176], [6.285, 3.388, 11.117], [9.196, 4.812, 10.649], [6.715, 6.532, 12.797], [5.016, 5.669, 6.126], [3.93, 6.607, 8.602], [7.229, 9.587, 10.985], [1.239, 7.4, 9.416], [2.17, 4.932, 12.116], [9.648, 1.973, 6.443], [4.716, 5.544, 7.704], [1.318, 0.549, 10.553], [10.43, 6.488, 9.16], [6.643, 5.344, 6.042], [5.637, 10.237, 8.966], [2.336, 6.854, 8.36], [2.965, 3.714, 7.586], [6.07, 1.26, 8.597], [10.134, 3.923, 12.977], [5.726, 6.41, 11.514], [10.417, 3.417, 6.653], [4.815, 8.59, 6.646], [8.518, 8.718, 11.469], [9.85, 0.458, 8.686], [9.781, 9.607, 11.078], [7.738, 3.059, 11.798], [1.731, 2.225, 12.607], [1.853, 7.2, 10.929], [3.967, 4.629, 5.38], [7.546, 1.38, 7.95], [0.984, 8.976, 9.252], [6.904, 3.054, 15.969], [3.644, 0.997, 6.862], [3.87, 9.921, 6.431], [9.304, 4.615, 6.423], [5.153, 3.207, 12.276], [1.226, 3.705, 5.671], [8.969, 6.065, 9.701], [9.277, 3.568, 11.642], [8.76, 9.914, 6.604], [3.258, 1.998, 5.615], [0.16, 10.192, 9.856], [3.737, 10.303, 11.765], [6.018, 2.356, 9.858], [8.85, 6.158, 14.305], [3.615, 1.033, 16.788], [2.073, 2.758, 8.538], [4.006, 9.822, 18.55], [3.741, 8.856, 23.676], [5.306, 1.027, 18.356], [9.043, 7.593, 21.762], [1.989, 7.742, 23.962], [2.034, 7.22, 21.925], [8.419, 10.324, 20.269], [5.096, 9.164, 16.213], [8.416, 8.148, 17.684], [8.854, 2.194, 21.736], [3.788, 4.98, 19.878], [9.81, 1.284, 17.068], [3.565, 1.153, 21.332], [3.774, 6.326, 21.427], [10.533, 9.81, 18.853], [10.74, 10.329, 25.065], [8.988, 3.926, 25.491], [5.487, 3.926, 25.498], [3.535, 7.472, 19.626], [8.991, 1.12, 25.44], [1.991, 9.18, 25.488], [5.159, 7.73, 21.715], [3.348, 3.579, 14.222], [9.18, 4.883, 21.715], [10.739, 8.856, 23.675], [8.988, 9.178, 25.491], [5.489, 6.369, 25.441], [3.741, 5.076, 25.067], [10.736, 1.079, 23.48], [3.741, 10.325, 25.067], [1.986, 6.37, 25.434], [6.501, 9.803, 18.288], [1.985, 1.122, 25.437], [1.951, 9.018, 19.296], [10.741, 6.316, 21.361], [0.574, 7.71, 19.9], [7.239, 10.327, 25.067], [3.742, 3.606, 23.676], [8.988, 2.491, 23.965], [9.497, 3.301, 19.139], [7.235, 3.607, 23.677], [3.741, 1.079, 23.485], [5.49, 9.177, 25.494], [10.711, 3.126, 21.24], [7.234, 6.33, 23.485], [5.462, -0.073, 20.77], [7.237, 8.858, 23.675], [2.103, 2.436, 21.903], [10.739, 6.328, 23.48], [8.988, 7.742, 23.964], [7.238, 5.075, 25.069], [9.623, 1.054, 19.091], [1.195, 4.742, 20.74], [9.107, 8.391, 19.675], [5.478, 2.354, 21.82], [5.375, 8.609, 19.808], [1.992, 3.928, 25.49], [3.74, 6.329, 23.483], [5.493, 1.12, 25.443], [10.16, 0.5, 14.326], [8.99, 6.367, 25.435], [5.444, 3.702, 20.133], [7.551, 6.007, 21.329], [10.74, 3.604, 23.676], [5.489, 7.739, 23.966], [1.991, 2.49, 23.963], [10.74, 5.076, 25.064], [7.137, 4.764, 19.624], [7.17, 1.086, 21.326], [1.224, 5.59, 14.642], [5.488, 2.489, 23.967], [7.238, 1.081, 23.483], [7.16, 7.715, 20.1], [7.091, 8.858, 16.706], [6.194, 5.0, 10.805], [7.811, 10.138, 15.909], [8.17, 2.475, 15.043], [5.584, 9.144, 13.367], [6.243, 1.874, 16.82], [1.557, 3.874, 13.572], [4.873, 1.375, 14.029], [10.56, 7.909, 15.71], [3.457, 9.827, 16.462], [7.038, 7.618, 15.277], [5.084, 4.357, 17.935], [2.087, 8.959, 17.197], [2.993, 9.751, 14.632], [9.19, 6.224, 19.519], [2.539, 10.092, 20.81], [4.304, 10.246, 13.348], [9.934, 5.459, 16.998], [4.247, 5.898, 18.194], [6.769, 2.029, 19.542], [5.518, 7.186, 18.033], [4.101, 2.115, 19.597], [10.288, 6.284, 15.438], [7.606, 4.166, 16.929], [0.699, 2.939, 15.2], [9.839, 1.778, 15.36], [0.648, 1.639, 20.007], [8.664, 4.748, 18.434], [5.634, 5.116, 21.592], [3.033, 6.064, 17.03]]}, "run_times": ["melt and quench of 2 cells with the learned potential PET-MAD, 64 runs (175 atoms): 2,414 to 6,155 s each on 4 vCPUs (AMD EPYC, Intel Xeon).", "r²SCAN relaxation, 128 runs (175 atoms): 132 to 1,248 s each on 16 vCPUs (AMD EPYC, Intel Xeon).", "HSE06 single point, 4 runs (175 atoms): 655 to 1,782 s each on 16 vCPUs (AMD EPYC, Intel Xeon)."]}